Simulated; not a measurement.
{"formula": "Ba3In2Sn7", "space_group": "R-3m", "property": "Mössbauer parameters", "of": {"nucleus": "119Sn"}, "method": {"name": "r²SCAN", "program": "dft", "known_error": "In our tests its isomer shifts missed 27 measured ones by 0.12 mm/s on average, and its splittings were typically a quarter off, and too large for tin(II)."}, "notes": ["The parameters are for atoms at rest. Velocities are for the γ ray of 23.87 keV. The splitting has the sign of eQVzz, for the excited level's tabulated quadrupole moment Q of −132 mb (Stone, IAEA, INDC(NDS)-0833, 2021). A site's number counts its element's sites in the structure's order.", "The isomer shift is against CaSnO₃ or SnO₂, from the density at the nucleus by a straight line that is fitted to the measured shifts of 27 sites. How well it ranks similar crystals hasn't been tested.", "Spin–orbit coupling is left out, which can move the gradients at and beside In and Sn. In our tests it moved some heavy elements' by next to nothing, and Bi's in Bi₂Se₃ by over half.", "The remaining notes are on the crystal's structure and ground state.", "r²SCAN puts grey tin, the reference for Sn, about 0.1 eV per atom too far below white tin, the metal (against the real difference in Mehl et al., arXiv:2010.07168). So a metal's formation energy can be about 0.1 eV too high for each Sn atom, as our fit to measured intermetallics also finds, with a wide scatter. That changes its energy above the hull only where elemental Sn is a competing phase."], "values": {"sites": {"Sn1": {"isomer_shift_mm_per_s": 2.6, "quadrupole_splitting_mm_per_s": -1.24, "Vzz_1e21_V_per_m2": 14.9, "asymmetry": 0, "Vzz_axis": "along c"}, "Sn2": {"isomer_shift_mm_per_s": 2.49, "quadrupole_splitting_mm_per_s": -0.89, "Vzz_1e21_V_per_m2": 10.8, "asymmetry": 0.06, "Vzz_axis": "at 68° to its shortest bond (to In)"}}, "mean_isomer_shift_mm_per_s": 2.51}, "structure": {"cell": {"a": 6.609, "c": 30.481}, "sites": [["Ba", "3a", 0, 0, 0], ["Ba", "6c", 0, 0, 0.1407], ["In", "6c", 0, 0, 0.3409], ["Sn", "3b", 0, 0, 0.5], ["Sn", "18h", 0.156, 0.844, 0.251]], "relaxed_in": "r²SCAN", "starting_structure": "a calculated one from the Alexandria database"}, "ground_state": {"method": "r²SCAN", "program": "dft", "energy_above_hull_meV_per_atom": 132, "magnetic_order": "none"}, "notes_on_the_results": {"notes": ["By Löwdin's projections, Sn1's valence shell holds 1.57 s and 2.52 p electrons, of which the p orbital along the axis of Vzz holds 0.70 electrons, and the two across it 0.91 each on average; Sn2's valence shell holds 1.51 s and 2.57 p electrons, of which the p orbital along the axis of Vzz holds 0.75 electrons, and the two across it 0.91 each on average. These counts move charge from anions to cations, so they compare only between sites with like neighbours, and to about 0.03 electron. In our tests such counts followed large changes of a gradient, but not always those of about 10%. In a few test crystals an s electron was worth about +3.6 mm/s of shift, and a p electron −0.4."]}, "run_times": {"this_property": ["r²SCAN single point with electric field gradients (12 atoms, 500 k-points): 11 s on 16 vCPUs (AMD EPYC).", "r²SCAN single point with electric field gradients (12 atoms, 256 k-points): 26 s on 4 vCPUs (AMD EPYC).", "r²SCAN single point (12 atoms, 256 k-points): 42 s on 4 vCPUs (AMD EPYC).", "Together these used 7.5 vCPU-minutes."]}}